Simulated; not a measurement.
{"series": "AlN with 4 X on cation sites, in a cell of 48 formula units, as a film at +1% strain", "what_changes": "the element X", "about": "These values are gathered from the members' own records, and the series may have further members that aren't given here. A pair of members is compared in the methods that have both. The methods disagree on it if two put it in opposite orders, each by more than any stated margin, and it's otherwise too close to tell if one is within that margin. Signs are counted likewise. A percentage is null where the mean size is within the margin. Agreement between methods doesn't show that they're right.", "quantities": [{"quantity": "the wurtzite phase's gap, in eV", "methods_and_checks": ["DFT, from structures that the learned potential PET-MAD proposed. Each semilocal functional has its own relaxations, and any other method is a single point on those of r²SCAN+rVV10. A film is a bulk cell, strained from its own composition's stress-free wurtzite phase. The gap counts a defect's level. The nearest checks against measurements follow. The HSE06 gap, against AlScN, AlBN, AlYN and ZnMgO films: 12% off on 13 values (mark 10%); the changes are 39% off; 7 of 8 go the right way. This missed our marks."], "members": [{"member": "Sc", "r²SCAN+rVV10": 4.5, "r²SCAN": 4.52, "PBEsol": 3.81, "LDA": 3.94, "HSE06": 5.27}, {"member": "B", "r²SCAN+rVV10": 4.74, "r²SCAN": 4.75, "PBEsol": 3.97, "LDA": 4.26, "HSE06": 5.49}, {"member": "Y", "r²SCAN+rVV10": 4.11, "r²SCAN": 4.13, "PBEsol": 3.43, "LDA": 3.67, "HSE06": 4.88}, {"member": "Gd", "r²SCAN+rVV10": 4.0, "r²SCAN": 4.02, "PBEsol": 3.33, "LDA": 3.55, "HSE06": 4.75}, {"member": "La", "r²SCAN+rVV10": 3.37, "r²SCAN": 3.39, "PBEsol": 2.75, "LDA": 2.9, "HSE06": 4.2}, {"member": "Lu", "r²SCAN+rVV10": 4.32, "r²SCAN": 4.33, "PBEsol": 3.62, "LDA": 3.88, "HSE06": 5.07}, {"member": "In", "r²SCAN+rVV10": 3.85, "r²SCAN": 3.86, "PBEsol": 3.2, "LDA": 3.44, "HSE06": 4.62}], "agreement": {"margin": 0.03, "all methods": {"on_each_member's_sign": {"agree": 7, "disagree": 0}, "on_each_pair's_order": {"agree": 21, "disagree": 0}}, "r²SCAN against r²SCAN+rVV10": {"on_each_member's_sign": {"agree": 7, "disagree": 0}, "on_each_pair's_order": {"agree": 21, "disagree": 0}, "mean_difference": 0.0157, "mean_absolute_difference_as_percent_of_the_mean_size": 0.4, "mean_absolute_difference_in_changes_between_members_as_percent_of_their_mean_size": 1.0}, "PBEsol against r²SCAN+rVV10": {"on_each_member's_sign": {"agree": 7, "disagree": 0}, "on_each_pair's_order": {"agree": 21, "disagree": 0}, "mean_difference": -0.683, "mean_absolute_difference_as_percent_of_the_mean_size": 16.5, "mean_absolute_difference_in_changes_between_members_as_percent_of_their_mean_size": 9.9}, "LDA against r²SCAN+rVV10": {"on_each_member's_sign": {"agree": 7, "disagree": 0}, "on_each_pair's_order": {"agree": 21, "disagree": 0}, "mean_difference": -0.464, "mean_absolute_difference_as_percent_of_the_mean_size": 11.2, "mean_absolute_difference_in_changes_between_members_as_percent_of_their_mean_size": 9.8}, "HSE06 against r²SCAN+rVV10": {"on_each_member's_sign": {"agree": 7, "disagree": 0}, "on_each_pair's_order": {"agree": 21, "disagree": 0}, "mean_difference": 0.77, "mean_absolute_difference_as_percent_of_the_mean_size": 18.7, "mean_absolute_difference_in_changes_between_members_as_percent_of_their_mean_size": 5.2}}}, {"quantity": "the barrier to uniform reversal by the layered hexagonal structure, in meV per formula unit", "methods_and_checks": ["DFT, from structures that the learned potential PET-MAD proposed. Each semilocal functional has its own relaxations, and any other method is a single point on those of r²SCAN+rVV10. A film is a bulk cell, strained from its own composition's stress-free wurtzite phase. A barrier is its top over the starting state, so it leaves out the larger climb from any lower structure on the way. Barriers have no measured values. The nearest checks against measurements follow, for r²SCAN+rVV10. The steepest slope of a uniform reversal's energy against its polarisation, in stress-free cells, against alloy films' coercive fields: 4.0 times as large on 9 values (mark 50%). This missed our marks. In clamped AlScN it's 6 times. Films switch by nuclei and moving walls. That slope's relative changes, against those of coercive fields: the changes are 39% off; 12 of 14 go the right way. This met our marks."], "members": [{"member": "Sc", "r²SCAN+rVV10": 304.0, "r²SCAN": 311.4, "PBEsol": 266.1, "LDA": 267.4, "HSE06": 301.8}, {"member": "B", "r²SCAN+rVV10": 341.2, "r²SCAN": 343.4, "PBEsol": 315.7, "LDA": 324.6, "HSE06": 338.1}, {"member": "Y", "r²SCAN+rVV10": 336.8, "r²SCAN": 342.5, "PBEsol": 296.8, "LDA": 302.0, "HSE06": 331.4}, {"member": "Gd", "r²SCAN+rVV10": 354.1, "r²SCAN": 359.4, "PBEsol": 314.0, "LDA": 320.1, "HSE06": 351.1}, {"member": "La", "r²SCAN+rVV10": 383.8, "r²SCAN": 385.3, "PBEsol": 344.4, "LDA": 354.3, "HSE06": 378.1}, {"member": "Lu", "r²SCAN+rVV10": 328.3, "r²SCAN": 335.0, "PBEsol": 290.3, "LDA": 293.9, "HSE06": 330.7}, {"member": "In", "r²SCAN+rVV10": 397.3, "r²SCAN": 402.6, "PBEsol": 363.0, "LDA": 371.9, "HSE06": 394.1}], "agreement": {"margin": 2.0, "all methods": {"on_each_member's_sign": {"agree": 7, "disagree": 0}, "on_each_pair's_order": {"agree": 18, "disagree": 1, "too_close_to_tell": 2}}, "r²SCAN against r²SCAN+rVV10": {"on_each_member's_sign": {"agree": 7, "disagree": 0}, "on_each_pair's_order": {"agree": 20, "disagree": 0, "too_close_to_tell": 1}, "mean_difference": 4.87, "mean_absolute_difference_as_percent_of_the_mean_size": 1.4, "mean_absolute_difference_in_changes_between_members_as_percent_of_their_mean_size": 6.6}, "PBEsol against r²SCAN+rVV10": {"on_each_member's_sign": {"agree": 7, "disagree": 0}, "on_each_pair's_order": {"agree": 20, "disagree": 0, "too_close_to_tell": 1}, "mean_difference": -36.5, "mean_absolute_difference_as_percent_of_the_mean_size": 10.4, "mean_absolute_difference_in_changes_between_members_as_percent_of_their_mean_size": 13.9}, "LDA against r²SCAN+rVV10": {"on_each_member's_sign": {"agree": 7, "disagree": 0}, "on_each_pair's_order": {"agree": 20, "disagree": 1}, "mean_difference": -30.2, "mean_absolute_difference_as_percent_of_the_mean_size": 8.6, "mean_absolute_difference_in_changes_between_members_as_percent_of_their_mean_size": 20.5}, "HSE06 against r²SCAN+rVV10": {"on_each_member's_sign": {"agree": 7, "disagree": 0}, "on_each_pair's_order": {"agree": 20, "disagree": 0, "too_close_to_tell": 1}, "mean_difference": -2.89, "mean_absolute_difference_as_percent_of_the_mean_size": 1.0, "mean_absolute_difference_in_changes_between_members_as_percent_of_their_mean_size": 7.6}}}, {"quantity": "the barrier on the lowest free path found, in meV per formula unit", "methods_and_checks": ["DFT, from structures that the learned potential PET-MAD proposed. Each semilocal functional has its own relaxations, and any other method is a single point on those of r²SCAN+rVV10. A film is a bulk cell, strained from its own composition's stress-free wurtzite phase. A barrier is its top over the starting state, so it leaves out the larger climb from any lower structure on the way. On a free path the rows of atoms needn't reverse in step, so its barrier depends on the cell's size. The main method is r²SCAN+rVV10. The other methods have only the saddle that is highest in the main one. Barriers have no measured values. The nearest checks against measurements follow, for r²SCAN+rVV10. The steepest slope of a uniform reversal's energy against its polarisation, in stress-free cells, against alloy films' coercive fields: 4.0 times as large on 9 values (mark 50%). This missed our marks. In clamped AlScN it's 6 times. Films switch by nuclei and moving walls. That slope's relative changes, against those of coercive fields: the changes are 39% off; 12 of 14 go the right way. This met our marks."], "members": [{"member": "Sc", "r²SCAN+rVV10": 80.0, "r²SCAN": 76.8, "PBEsol": 77.8, "LDA": 80.8, "HSE06": 77.2}, {"member": "B", "r²SCAN+rVV10": 81.9, "r²SCAN": 78.3, "PBEsol": 80.2, "LDA": 83.6, "HSE06": 78.9}, {"member": "Y", "r²SCAN+rVV10": 68.6, "r²SCAN": 65.5, "PBEsol": 67.2, "LDA": 69.9, "HSE06": 65.7}, {"member": "Gd", "r²SCAN+rVV10": 68.5, "r²SCAN": 65.3, "PBEsol": 67.2, "LDA": 70.0, "HSE06": 65.1}, {"member": "La", "r²SCAN+rVV10": 58.0, "r²SCAN": 53.2, "PBEsol": 58.8, "LDA": 61.9, "HSE06": 53.4}, {"member": "Lu", "r²SCAN+rVV10": 77.0, "r²SCAN": 73.6, "PBEsol": 75.1, "LDA": 78.3, "HSE06": 73.5}, {"member": "In", "r²SCAN+rVV10": 89.3, "r²SCAN": 85.4, "PBEsol": 87.1, "LDA": 90.8, "HSE06": 85.7}], "agreement": {"margin": 2.0, "all methods": {"on_each_member's_sign": {"agree": 7, "disagree": 0}, "on_each_pair's_order": {"agree": 19, "disagree": 0, "too_close_to_tell": 2}}, "r²SCAN against r²SCAN+rVV10": {"on_each_member's_sign": {"agree": 7, "disagree": 0}, "on_each_pair's_order": {"agree": 19, "disagree": 0, "too_close_to_tell": 2}, "mean_difference": -3.6, "mean_absolute_difference_as_percent_of_the_mean_size": 4.8, "mean_absolute_difference_in_changes_between_members_as_percent_of_their_mean_size": 5.2}, "PBEsol against r²SCAN+rVV10": {"on_each_member's_sign": {"agree": 7, "disagree": 0}, "on_each_pair's_order": {"agree": 19, "disagree": 0, "too_close_to_tell": 2}, "mean_difference": -1.41, "mean_absolute_difference_as_percent_of_the_mean_size": 2.2, "mean_absolute_difference_in_changes_between_members_as_percent_of_their_mean_size": 8.6}, "LDA against r²SCAN+rVV10": {"on_each_member's_sign": {"agree": 7, "disagree": 0}, "on_each_pair's_order": {"agree": 19, "disagree": 0, "too_close_to_tell": 2}, "mean_difference": 1.71, "mean_absolute_difference_as_percent_of_the_mean_size": 2.3, "mean_absolute_difference_in_changes_between_members_as_percent_of_their_mean_size": 7.8}, "HSE06 against r²SCAN+rVV10": {"on_each_member's_sign": {"agree": 7, "disagree": 0}, "on_each_pair's_order": {"agree": 19, "disagree": 0, "too_close_to_tell": 2}, "mean_difference": -3.4, "mean_absolute_difference_as_percent_of_the_mean_size": 4.5, "mean_absolute_difference_in_changes_between_members_as_percent_of_their_mean_size": 5.5}}}, {"quantity": "the polarisation that reverses by the layered hexagonal structure, in μC/cm²", "methods_and_checks": ["DFT, from structures that the learned potential PET-MAD proposed. Each semilocal functional has its own relaxations, and any other method is a single point on those of r²SCAN+rVV10. A film is a bulk cell, strained from its own composition's stress-free wurtzite phase. The nearest checks against measurements follow, for r²SCAN+rVV10. The polarisation, against the remanent one of AlScN, AlBN, AlYN, AlGdN, GaScN and ZnMgO films: 7% off on 15 values (mark 10%); the changes are 37% off; 6 of 6 go the right way. This met our marks."], "members": [{"member": "Sc", "r²SCAN+rVV10": 124.2, "r²SCAN": 124.2, "PBEsol": 122.8, "LDA": 124.6}, {"member": "B", "r²SCAN+rVV10": 134.3, "r²SCAN": 134.1, "PBEsol": 132.8, "LDA": 134.9}, {"member": "Y", "r²SCAN+rVV10": 121.8, "r²SCAN": 121.8, "PBEsol": 120.5, "LDA": 122.2}, {"member": "Gd", "r²SCAN+rVV10": 122.4, "r²SCAN": 122.3, "PBEsol": 121.1, "LDA": 122.9}, {"member": "La", "r²SCAN+rVV10": 122.6, "r²SCAN": 122.4, "PBEsol": 121.2, "LDA": 123.1}, {"member": "Lu", "r²SCAN+rVV10": 123.1, "r²SCAN": 123.0, "PBEsol": 121.8, "LDA": 123.6}, {"member": "In", "r²SCAN+rVV10": 127.9, "r²SCAN": 127.7, "PBEsol": 126.9, "LDA": 129.0}], "agreement": {"margin": 0.3, "all methods": {"on_each_member's_sign": {"agree": 7, "disagree": 0}, "on_each_pair's_order": {"agree": 20, "disagree": 0, "too_close_to_tell": 1}}, "r²SCAN against r²SCAN+rVV10": {"on_each_member's_sign": {"agree": 7, "disagree": 0}, "on_each_pair's_order": {"agree": 20, "disagree": 0, "too_close_to_tell": 1}, "mean_difference": -0.114, "mean_absolute_difference_as_percent_of_the_mean_size": 0.1, "mean_absolute_difference_in_changes_between_members_as_percent_of_their_mean_size": 2.2}, "PBEsol against r²SCAN+rVV10": {"on_each_member's_sign": {"agree": 7, "disagree": 0}, "on_each_pair's_order": {"agree": 20, "disagree": 0, "too_close_to_tell": 1}, "mean_difference": -1.31, "mean_absolute_difference_as_percent_of_the_mean_size": 1.0, "mean_absolute_difference_in_changes_between_members_as_percent_of_their_mean_size": 3.6}, "LDA against r²SCAN+rVV10": {"on_each_member's_sign": {"agree": 7, "disagree": 0}, "on_each_pair's_order": {"agree": 20, "disagree": 0, "too_close_to_tell": 1}, "mean_difference": 0.571, "mean_absolute_difference_as_percent_of_the_mean_size": 0.5, "mean_absolute_difference_in_changes_between_members_as_percent_of_their_mean_size": 5.0}}}]}